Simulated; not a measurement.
{"film": "amorphous InGaZnO₄ (cooled at 3 K/ps)", "defect": "an oxygen vacancy", "method": "Plane-wave PAW DFT in VASP 6.6.1, with the potentials In_d, Ga_d_GW, Zn, O and H, at 450 eV, in a periodic amorphous cell of about 72 metal atoms, made self-consistent at the one k-point (¼, ¼, ¼). Each run begins with a rough one in PBEsol, which in a charged cell gives a BRMIX warning, as it starts from neutral atoms. Every run is a single point at a structure that r²SCAN relaxed in our DFT code, in a cell that a learned potential had quenched. A defect's structure is a minimum from a search about one site. It needn't be the lowest there, nor its charge the stable one. The cell has one defect for about 100 O, and a uniform background cancels any charge. Its O are matched to the perfect film's by the least movement, which also names any vacant site, and a distance from the defect is from the nearest of that site and its H. The O K edge is the absorption of X-rays by one O's 1s electron, in the dipole approximation, as the mean of three polarisations. The cell is made self-consistent, without spin, with a whole 1s electron or half of one taken from that O and from the cell, in the meta-GGA r²SCAN or LAK. With that density held, the empty levels are found at four special k-points. A line's energy is its level, plus the cost in total energy of the whole hole in the same functional, plus one constant for each method, which puts crystalline ZnO's highest peak at 537.6 eV, the median of seven published spectra, which span 1.1 eV. Lines are Gaussians, 1 eV wide at half height, and there are no vibrations or excitations of a second electron. Everything is for 528 to 548 eV. The edge is where the cross-section first reaches 0.25 Mb, the mean energy is weighted by it, and a peak is a maximum that stands out by 3% of the highest. An initial-state shift is the depth of r²SCAN's 1s level with no hole, less the mean in the perfect cell. For that, the levels of the half of the atoms that lie furthest from the defect are aligned with the perfect cell's. The O is the hydroxyl's, or at a vacancy the one within 4 Å whose level the vacancy changes most, up or down. It's compared with the O at the same site of the perfect film. A film's spectrum would be the mean over all its O. In, Ga and Zn count as bonded to O within 2.65, 2.35 and 2.5 Å, and to H within 2.45, 2.2 and 2.25, and H to O within 1.3.", "film's_making": "The film is modelled by 8 cubic, periodic and stoichiometric cells of 168 atoms, with no surface and no hydrogen of their own. A learned potential cooled each from a melt, at 3 K/ps from 1,900 to 700 K, at no pressure. r²SCAN relaxed the cells to zero pressure, though a cube keeps a shear stress of about 1 GPa, and aged them: it put a vacancy (neutral, and +2) or a proton at each O, or a hydride beside each metal atom, relaxed, undid that and relaxed again, and kept any form that was over 0.04 eV lower with no O–O or metal–metal bond. A wider search can still find lower ones. A sputtered or ALD film isn't made so, and its structure may differ.", "known_errors": "At three sites in r²SCAN with a whole hole, a 3×3×3 mesh in place of the four k-points changed the cross-section by 1% on average, and moved the edge and peaks by at most 0.1 eV, though a faint peak can come or go. No larger cell was tried, and no second code has repeated a spectrum.", "lab_check": "Six measured peaks of crystalline β-Ga₂O₃, In₂O₃ and Mg(OH)₂ were compared with our nearest ones. On the scale that we had fixed beforehand, from the highest peaks of ZnO and MgO, r²SCAN's with a whole hole were 1.0 eV off on average, or 30% of the peaks' spacing, which misses our bar of 15%. That matched different peaks of MgO, so after seeing the spectra we set the scale here on ZnO alone. On it the miss is 0.5 eV (15%) with a whole hole in either functional, which is no fresh test. Half a hole does as well on the oxides, but gives no separate first peak in the hydroxide. The heights weren't checked, and we found no measured spectrum of a film like these or of a defect.", "series": "O K edges: oxygen vacancies in amorphous InGaZnO₄ (cooled at 3 K/ps)", "cell": {"name": "cell 2, site 154", "atoms_with_no_defect": "In24 Ga24 Zn24 O96", "side_Å": 12.95, "film's_density_g/cm³": 5.88}, "charge": "0", "metals_about_the_vacant_site_in_the_perfect_film": "InGa2", "atoms_within_4_Å_of_the_defect_or_described_below,_by_their_numbers_in_this_cell,_xyz_in_Å": "the vacant site: 0.00 0.00 0.00; Ga 31: -0.57 0.78 -1.13; Ga 42: -0.28 -1.66 -0.38; In 16: 1.64 0.60 1.67; O 153: -2.46 0.83 -1.09; O 85: 1.35 -1.46 2.08; O 99: -0.05 0.45 -2.94; O 146: 1.34 -2.56 -0.74; O 91: -0.51 2.73 -1.16; O 74: -1.60 -2.00 -1.62; O 131: 1.51 2.61 0.93; O 93: -0.88 -2.87 0.98; O 150: 3.17 0.17 0.39; In 4: -3.01 0.50 0.95; O 112: -1.99 -0.42 2.48; O 141: 0.29 1.11 3.22; Ga 30: 1.86 0.54 -3.09; O 94: 2.24 2.01 -2.07; In 2: 3.30 -1.49 -0.84; O 164: -2.42 2.71 1.03; Ga 34: 0.36 3.79 0.13; Zn 64: 1.90 -3.18 1.20", "O": "atom 85", "is": "the most changed O within 4 Å", "neighbours_(and_how_many_O_each_metal_has)": "Ga at 1.81 Å (4 O), Zn at 2.01 Å (4 O), In at 2.13 Å (5 O)", "from_the_defect_Å": 2.88, "in_the_perfect_film": "Ga at 1.80 Å (4 O), Zn at 1.99 Å (4 O), In at 2.16 Å (6 O)", "moved_from_there_Å": 0.07, "initial-state_shift_in_r²SCAN_eV": -0.09, "of_which_the_change_from_the_perfect_film_eV": 0.24, "absorption_in_the_perfect_film": {"cross-section_in_Mb_at_every_0.5_eV_from_528_eV": {"r²SCAN, whole hole": "0.00 0.00 0.00 0.00 0.00 0.01 0.04 0.10 0.21 0.39 0.66 0.97 1.17 1.05 0.88 0.81 0.75 0.66 0.71 0.81 0.79 0.71 0.68 0.64 0.54 0.50 0.51 0.48 0.43 0.39 0.33 0.29 0.26 0.27 0.30 0.35 0.40 0.41 0.39 0.35 0.34", "r²SCAN, half a hole": "0.00 0.00 0.00 0.00 0.01 0.03 0.06 0.12 0.21 0.34 0.52 0.80 0.97 1.04 1.08 1.01 0.83 0.78 0.89 0.99 0.96 0.90 0.87 0.78 0.71 0.71 0.67 0.62 0.59 0.51 0.42 0.35 0.32 0.32 0.36 0.41 0.45 0.45 0.43 0.39 0.36", "LAK, whole hole": "0.00 0.00 0.00 0.00 0.00 0.01 0.04 0.11 0.23 0.41 0.67 0.98 1.13 0.96 0.83 0.80 0.73 0.64 0.69 0.79 0.78 0.68 0.65 0.62 0.53 0.47 0.47 0.45 0.42 0.39 0.33 0.29 0.26 0.27 0.30 0.35 0.39 0.40 0.38 0.34 0.33"}, "peaks_in_eV_(and_Mb)": {"r²SCAN, whole hole": "534.0 (1.17), 537.7 (0.82), 546.4 (0.41)", "r²SCAN, half a hole": "534.9 (1.08), 537.6 (0.99), 546.3 (0.46)", "LAK, whole hole": "533.9 (1.13), 537.7 (0.80), 546.3 (0.41)"}, "edge_eV": {"r²SCAN, whole hole": 532.13, "r²SCAN, half a hole": 532.16, "LAK, whole hole": 532.07}, "mean_energy_eV": {"r²SCAN, whole hole": 538.49, "r²SCAN, half a hole": 538.8, "LAK, whole hole": 538.47}}, "absorption_with_the_defect": {"cross-section_in_Mb_at_every_0.5_eV_from_528_eV": {"r²SCAN, whole hole": "0.00 0.00 0.00 0.00 0.00 0.01 0.05 0.13 0.28 0.52 0.75 0.94 1.12 1.09 0.88 0.77 0.70 0.60 0.58 0.67 0.71 0.68 0.66 0.64 0.55 0.48 0.47 0.46 0.44 0.42 0.38 0.34 0.32 0.32 0.35 0.38 0.40 0.39 0.38 0.35 0.33", "r²SCAN, half a hole": "0.00 0.00 0.00 0.00 0.01 0.03 0.08 0.16 0.32 0.49 0.62 0.79 0.99 1.07 1.09 1.03 0.84 0.71 0.77 0.84 0.84 0.83 0.83 0.77 0.69 0.65 0.63 0.60 0.58 0.54 0.47 0.42 0.39 0.39 0.41 0.43 0.44 0.44 0.42 0.38 0.35", "LAK, whole hole": "0.00 0.00 0.00 0.00 0.00 0.01 0.06 0.14 0.30 0.54 0.76 0.95 1.10 1.01 0.81 0.74 0.68 0.57 0.56 0.66 0.71 0.66 0.63 0.62 0.54 0.46 0.43 0.44 0.42 0.42 0.38 0.34 0.32 0.32 0.34 0.37 0.39 0.38 0.38 0.35 0.32"}, "peaks_in_eV_(and_Mb)": {"r²SCAN, whole hole": "534.2 (1.14), 537.9 (0.71), 546.0 (0.40)", "r²SCAN, half a hole": "535.0 (1.09), 537.7 (0.85), 546.5 (0.44)", "LAK, whole hole": "534.1 (1.10), 537.9 (0.71), 546.1 (0.39)"}, "edge_eV": {"r²SCAN, whole hole": 531.91, "r²SCAN, half a hole": 531.79, "LAK, whole hole": 531.86}, "mean_energy_eV": {"r²SCAN, whole hole": 538.5, "r²SCAN, half a hole": 538.73, "LAK, whole hole": 538.49}}, "change_from_the_perfect_film_eV": {"edge": {"r²SCAN, whole hole": -0.22, "r²SCAN, half a hole": -0.37, "LAK, whole hole": -0.21}, "mean energy": {"r²SCAN, whole hole": 0.01, "r²SCAN, half a hole": -0.06, "LAK, whole hole": 0.01}}, "run_times": ["r²SCAN ground state, with core levels and field gradients, in VASP, 2 runs (167 to 168 atoms): 686 to 777 s each on 16 vCPUs (AMD EPYC).", "r²SCAN single point with a core hole, and its absorption at that density, in VASP, 2 runs (167 to 168 atoms): 2,310 to 2,320 s each on 16 vCPUs (AMD EPYC).", "r²SCAN single point with half a core hole, and its absorption at that density, in VASP, 2 runs (167 to 168 atoms): 1,809 to 3,381 s each on 16 vCPUs (AMD EPYC).", "LAK single point with a core hole, and its absorption at that density, in VASP, 2 runs (167 to 168 atoms): 1,444 to 3,989 s each on 16 vCPUs (Intel Xeon).", "LAK ground state, with core levels and field gradients, in VASP, 2 runs (167 to 168 atoms): 930 to 940 s each on 16 vCPUs (AMD EPYC)."]}